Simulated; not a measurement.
{"formula": "C12H14Cl2N2OS", "space_group": "P-1", "property": "refractive index and optical absorption", "method": {"name": "r²SCAN+rVV10 by independent particles, moved to HSE06's gap, without excitons, local fields, phonons or spin–orbit coupling", "program": "dft", "known_error": "In our tests on three crystals of molecules or rare-gas atoms the refractive index was 6 to 9% too high, partly because their relaxed cells are denser than the measured ones."}, "notes": ["Local fields, which are strong in a molecule or a molecular ion, would lower the index most along its bonds, and can halve the birefringence, though they hardly changed a carbonate's.", "The onsets rest on HSE06's gap, which is too narrow in such crystals, and leave out excitons, which lower a real edge and so take back much of that error, or reverse it. In our two tests, that gap lay 0.3 and 0.4 eV above the measured edge of absorption.", "Coordinates of k are in the reciprocal axes of the conventional cell.", "The remaining notes are on the crystal's structure and ground state.", "In a crystal of molecules, the gap in r²SCAN+rVV10 was typically 35 to 45% narrower than by G₀W₀ in our tests."], "values": {"refractive_index_at_long_wavelengths": 1.77, "electronic_permittivity": 3.14, "refractive_index_at_589_nm": 1.82, "refractive_index_at_589_nm_by_polarisation": {"at 40° from a": 1.65, "at 17° from c": 1.87, "at 33° from b": 1.93}, "birefringence_at_long_wavelengths": 0.252, "birefringence_at_589_nm": 0.286, "abbe_number": 20, "onset_of_direct_absorption_at_1_per_μm_eV": 3.85, "onset_above_band_gap_eV": 0.0, "onset_of_direct_absorption_at_10_per_μm_eV": 4.05, "direct_absorption_at_589_nm_per_μm": 0, "efficiency_of_an_ideal_solar_cell_0.5_μm_thick_by_direct_absorption_percent": 0.1}, "structure": {"cell": {"a": 5.641, "b": 10.492, "c": 11.643, "alpha": 89.8, "beta": 86.1, "gamma": 78.21}, "sites": [["C", "2i", 0.0083, 0.2666, 0.4485], ["C", "2i", 0.0288, 0.886, 0.7021], ["C", "2i", 0.0961, 0.8315, 0.5924], ["C", "2i", 0.152, 0.1573, 0.2305], ["C", "2i", 0.1851, 0.3084, 0.3785], ["C", "2i", 0.2059, 0.4663, 0.7718], ["C", "2i", 0.2262, 0, 0.8389], ["C", "2i", 0.2569, 0.2269, 0.7892], ["C", "2i", 0.2602, 0.2542, 0.2702], ["C", "2i", 0.2607, 0.366, 0.9656], ["C", "2i", 0.3314, 0.3472, 0.8365], ["C", "2i", 0.392, 0.6724, 0.1878], ["H", "2i", 0.0091, 0.4821, 0.7873], ["H", "2i", 0.0428, 0.6928, 0.4662], ["H", "2i", 0.068, 0.3672, 0.9852], ["H", "2i", 0.1306, 0.0677, 0.6849], ["H", "2i", 0.2104, 0.112, 0.147], ["H", "2i", 0.249, 0.4559, 0.6793], ["H", "2i", 0.2644, 0.5528, 0.8019], ["H", "2i", 0.2963, 0.4595, 0.9927], ["H", "2i", 0.2946, 0.7577, 0.1442], ["H", "2i", 0.3652, 0.2912, 0.0178], ["H", "2i", 0.3322, 0.5865, 0.1573], ["H", "2i", 0.3419, 0.6833, 0.2799], ["H", "2i", 0.3825, 0.1195, 0.9309], ["H", "2i", 0.4052, 0.2849, 0.2187], ["O", "2i", 0.1714, 0.2264, 0.6952], ["N", "2i", 0.1296, 0.9896, 0.7384], ["N", "2i", 0.2958, 0.1173, 0.8572], ["S", "2i", 0.267, 0.8856, 0.9403], ["Cl", "2i", 0.3082, 0.8894, 0.5035], ["Cl", "2i", 0.3192, 0.4301, 0.4284]], "relaxed_in": "r²SCAN+rVV10", "starting_structure": "a measured one from the Crystallography Open Database"}, "ground_state": {"method": "r²SCAN+rVV10", "program": "dft", "energy_above_hull_meV_per_atom": 233, "magnetic_order": "none"}, "notes_on_the_results": {"notes": ["Every transition is moved up by 0.83 eV, which makes the least direct gap 3.85 eV, as in HSE06. That is also its band gap.", "The transition across r²SCAN+rVV10's least direct gap, at the zone-boundary point k = (0.5, 0.5, 0), is weak: its Kane energy 2|p|²/m is 0.10 eV, as a mean over polarisations. The first transition at that point whose mean Kane energy is 1 eV or more lies 1.06 eV higher.", "Some polarisation reaches 1 per μm at 3.85 eV, and at 4.03 eV all of them do, a spread of 0.18 eV. The first polarisation lies at 43° from a and the last at 35° from b, 80° apart.", "Up to 11 eV, the mean ε₂, smoothed by 0.1 eV, has 5 peaks, of which the lowest in energy and the most prominent are 1.8 at 4.2 eV, 3.0 at 5.2 eV, 2.6 at 6.0 eV and 1.8 at 8.0 eV."]}, "run_times": {"this_property": ["HSE06 single point with band energies (64 atoms, 12 k-points, bands at 4 k-points): 44 s on 32 vCPUs (Intel Xeon).", "r²SCAN+rVV10 single point with independent-particle optics (64 atoms, 36 k-points, 18-point k-mesh for the optics, 257 bands, k·p interpolation between the k-points): 74 s on 16 vCPUs (Intel Xeon).", "r²SCAN+rVV10 single point with independent-particle optics (64 atoms, 36 k-points, 1 k-point for the optics, 91 empty bands): 43 s on 16 vCPUs (Intel Xeon).", "Together these used 55 vCPU-minutes."]}}